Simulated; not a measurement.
{"formula": "SrAgAl4", "space_group": "Cmcm", "property": "Bader charges", "method": {"name": "r²SCAN, with Bader's analysis of the density", "program": "our DFT code", "known_error": "In our tests on over 100 crystals, our DFT code's and VASP's mean charges of an element differed by 0.01 e in the median, and by about 0.3 e at most, in perchlorates, where our DFT code's match a calculation with all the electrons."}, "notes": ["Sites are numbered by element in the order of the structure's list, and are given only where an element's atoms differ by 0.05 e or more.", "A Bader charge is not an oxidation state: in a salt it's usually smaller, and in an alloy it also counts how the atoms share the space.", "Our own script averages the atoms' charges, and gives any maximum of the density on a bond between two like atoms of a non-metal or metalloid to those atoms.", "Electrons between the atoms, as in an electride, count as an atom's unless the density has a maximum there."], "values": {"mean_charges_e": {"Sr": 1.24, "Ag": -2.25, "Al": 0.25}, "charges_of_unlike_sites_e": {"Al1": -0.22, "Al2": 0.15, "Al3": 0.54}, "mean_basin_volumes_Å3": {"Sr": 18.2, "Ag": 29.4, "Al": 18.8}}, "structure": {"cell": {"a": 4.356, "b": 16.109, "c": 7.015}, "sites": [["Sr", "4c", 0, 0.3795, 0.25], ["Ag", "4c", 0, 0.7281, 0.25], ["Al", "4a", 0, 0, 0], ["Al", "4c", 0, 0.5699, 0.25], ["Al", "8f", 0, 0.1759, 0.0592]], "relaxed_in": "r²SCAN", "starting_structure": "a calculated one from the Alexandria database"}, "ground_state": {"method": "r²SCAN", "program": "our DFT code", "energy_above_hull_meV_per_atom": 112, "magnetic_order": "none"}, "run_times": {"this_property": ["Our DFT code, r²SCAN single point with Bader charges (12 atoms, 360 k-points): 11 s on 16 vCPUs (Intel Xeon)."]}}